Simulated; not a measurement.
{"defect": "one of the stack's own Si–Si bonds", "place": "1.8 Å into the Si from interface 2, Si(110) under SiO₂", "stack": "SiO₂ on Si(110) (model 2)", "series": ["the bonds between two cations or two anions in one stack, in a stack of SiO₂ on Si(110) (model 2)"], "model": "The clean cell has 230 atoms and is 10.9 × 11.5 Å in the plane. It repeats 20 Å of Si and 10 Å of amorphous SiO₂, with no vacuum. In the plane the Si has r²SCAN's lattice constant (a = 5.444 Å). The film is one small, fully bonded network of about 2.4 g/cm³, which stands in for the glass. The channel's atoms with one, two and three bonds to O number 5, 1 and 6 at interface 1, and 3, 2 and 6 at interface 2. The cell is one of 48 networks that were annealed by switching bonds under a model of springs, with four H atoms on chosen sorts of site. The learned potential PET-MAD relaxed the lowest, and r²SCAN chose among eight for a low energy, a clean gap, a small field in the channel and a usual density. The cell was aged until 47 anneals and pushes with PET-MAD proposed nothing that r²SCAN put 0.01 eV lower. r²SCAN then relaxed its atoms and its period. A real interface has many local structures, and this is only one.", "method": "Plane-wave PAW DFT in our DFT code, with waves that fade out about a cutoff of 510 eV and end at 561, the one k-point (¼, ¼, ¼) and 0.01 eV of Gaussian smearing. The meta-GGA r²SCAN and the screened hybrid HSE06 each relaxed all the atoms, at a fixed lattice. The learned potential PET-MAD, which knows no charge, relaxed 44 starts near this site and proposed 10 forms. Rough neutral single points, and then the relaxed states' orbitals, suggested which charges could be stable with the Fermi level between about -1.6 and 2.7 eV on HSE06's scale below. No charge past ±4 was tried, nor past ±2 in a cell that differs from the clean one only by an O atom or an added H. r²SCAN relaxed the likeliest forms, and some that were built by rule, with the charge +2, +1 or 0. In each charge that it held, it also relaxed any new form among the lowest two that another learned potential found from those forms and 32 or more distortions. That search had two rounds, whose starts and forms are counted together, repeats included. The second had more and other distortions, and handed up to twice as many forms to r²SCAN. HSE06 relaxed the lowest of them and further starts, with the charge 0. Each charge's lowest state was then solved again, in every functional, with a free spin and a search for lower electronic states. A charge counts only if it stays at the defect. Its periodic images are removed by this study's own solution of Komsa and Pasquarello's model, with a Gaussian charge and a fitted dipole between layers of calculated permittivity, lined up at the far atoms. As a check, HSE06 relaxed each state again in a cell of twice the area, without that search. A layer's band edges are calculated apart, in the same functional on a k-mesh, and lined up by the potential at its inner atoms. They are the bulk material's, and lack a thin layer's confinement, though a monolayer's are those of the lone sheet. A crystal's have r²SCAN's shift from spin–orbit coupling, which nothing else has, and a glass's lie in the tails of its bands. No energy has vibrations or temperature.", "known_errors": "Against 10 measured levels of dangling bonds at Si and SiC under SiO₂, HSE06 was 0.58 eV off on average (28% of the gap). That failed our check, as it did no better between like cases than predicting no change. On Si its +1/0 levels were on average 0.31 eV too low (28%), and its 0/−1 levels 0.13 eV too high (12%). On SiC those of a C adatom over a second-layer C, which may not be the measured centre, were 2.01 eV too high (62%). Against 46 measured levels of main-group defects in bulk crystals, placed in the middle of such stacks' channels, HSE06 gave a value for 43, and was 0.13 eV off on average (7% of the gap). That missed our marks, but beat predicting no change between like cases. Against 24 measured levels of transition metals placed likewise, HSE06 was 0.18 eV off on average (13% of the gap). That passed our check. Against 9 measured levels in insulators, which are less surely assigned, HSE06 gave a value for 7, and was 0.54 eV off on average (8% of the insulator's calculated gap), mostly too low. That missed our marks, but beat predicting no change between like cases. Against 36 measured valence offsets at insulators, HSE06 was 0.73 eV off on average (36% of their size), mostly too low. That missed our marks, but beat predicting no change between like cases. HSE06's isotropic hyperfine couplings were a median of 22% from 9 measured ones. That missed our marks, but beat predicting no change between like cases. This stack's HSE06 barrier for holes from Si into amorphous SiO₂, as a mean over its interfaces, is 0.81 eV (18%) under the median of 4 laboratories' measurements. This stack's HSE06 barrier for electrons from the valence edge of Si into amorphous SiO₂, as a mean over its interfaces, is 0.43 eV (10%) under the median of 2 laboratories' measurements. A 4×4 k-mesh moved r²SCAN's formation energies of seven defects by up to 0.03 eV (about 1%) in a stack on Si that is 12 Å wide, and a Si vacancy's by 0.18 eV (about 5%) in one of 11 Å. The search for forms had one round unless the method says two, and it can miss a lower one, above all in a glass. After one round, a harder search put some charge over 0.1 eV lower in r²SCAN in 18 of 70 random defects, by 0.55 eV on average (19% of those formation energies) and up to 1.3. After two, a third round did so in 8 of 50 others, by 0.47 eV on average (23% of those formation energies) and up to 1.0. A state with fewer than two unpaired electrons had our DFT code's light search for lower electronic states, and its standard one lowered none of 180 such states. In 139 defects, VASP's r²SCAN levels on the same structures differed by 0.02 eV on average (0.8% of the first layer's HSE06 gap).", "notes": ["The clean stack has this site as it stands, so the formation energies are only those of charging or reshaping it.", "Other charges were tried only in r²SCAN, which gave none that HSE06 took up. This cell can't show a shallow level."], "conventions": "Edges, levels and orbitals count from each functional's own valence edge of Si, where that layer comes nearest to the defect. A formation energy has the Fermi level there. Atoms keep their numbers in the clean stack. The near atoms' places count from the defect's centre, with z across the layers. Each is at its periodic image nearest that, so a bond may cross the cell's edge. An IAO charge is an atom's charge in our DFT code's intrinsic atomic orbitals.", "the_site_in_the_clean_stack_in_HSE06": {"atoms": [{"atom": "Si135", "bonds_angstrom": ["O 1.662", "Si 2.323", "Si 2.349", "Si 2.369"], "bond_angles_degrees": [95.0, 109.9, 109.9, 111.0, 113.8, 116.2], "iao_charge": 0.52}, {"atom": "Si136", "bonds_angstrom": ["O 1.629", "O 1.631", "Si 2.323", "Si 2.381"], "bond_angles_degrees": [101.7, 104.9, 107.9, 110.0, 115.2, 116.4], "iao_charge": 1.04}]}, "band_edges_eV": {"HSE06": {"Si": {"valence": 0.0, "conduction": 1.13}, "amorphous SiO₂": {"valence": -3.7, "conduction": 3.77}}, "HISS": {"Si": {"valence": 0.0, "conduction": 1.41}, "amorphous SiO₂": {"valence": -4.19, "conduction": 4.35}}, "TASK": {"Si": {"valence": 0.0, "conduction": 1.0}, "amorphous SiO₂": {"valence": -3.55, "conduction": 4.95}}, "r²SCAN": {"Si": {"valence": 0.0, "conduction": 0.76}, "amorphous SiO₂": {"valence": -3.14, "conduction": 3.23}}, "G₀W₀ from HSE06, in the bulk crystal, on HSE06's scale, with no like correction to the defect's levels": {"known_error": "G₀W₀'s edges aren't shown to be better than the hybrids'. It has no vertex terms or vibrations, its gap of Si is 1.41 eV, or 26% over the 1.12 measured at room temperature, and a start from r²SCAN made seven crystals' gaps 6 to 15% narrower.", "Si": {"valence": -0.55, "conduction": 0.86}}}, "lowest held charges as the Fermi level rises through the gap of Si": {"HSE06": ["0"], "HISS": ["0"], "TASK": ["0"], "r²SCAN": ["0"]}, "charge_states": [{"charge": "0", "formation_energy_eV": {"HSE06": 0.0, "HISS": 0.0, "r²SCAN": 0.0}, "in_HSE06": {"net_spin_moment_mu_B": 0, "atoms": [{"atom": "Si135", "bonds_angstrom": {"O225": 1.662, "Si136": 2.323, "Si21": 2.348, "Si154": 2.369}, "bond_angles_degrees": [95.0, 109.8, 109.9, 111.0, 113.8, 116.1], "iao_charge": 0.52, "iao_charge_in_the_clean_stack": 0.52}, {"atom": "Si136", "bonds_angstrom": {"O188": 1.629, "O178": 1.632, "Si135": 2.323, "Si20": 2.381}, "bond_angles_degrees": [101.6, 104.9, 107.9, 110.0, 115.2, 116.5], "iao_charge": 1.04, "iao_charge_in_the_clean_stack": 1.04}], "distances_across_the_defect_angstrom": {"Si135–Si136": 2.32}, "largest_move_of_a_host_atom_angstrom": {"within 5 Å": 0.0, "beyond": 0.0}, "included_correction_for_periodic_images_eV": 0.0, "near_atoms_angstrom": {"Si135": [0.8, -0.85, 0.0], "Si136": [-0.8, 0.85, 0.0], "O188": [-1.97, 0.32, -1.0], "O178": [-0.1, 2.19, -0.61], "O225": [1.83, -0.79, -1.3], "Si154": [-0.78, -2.61, -0.01], "Si21": [1.98, -0.84, 2.02], "Si20": [-2.0, 1.16, 2.03], "Si157": [0.88, 3.39, -0.08], "Si152": [-3.42, -0.33, -1.33], "O217": [-0.73, -2.01, -3.11], "Si3": [2.88, -1.66, -2.19], "Si18": [-3.36, -0.74, 2.25], "H122": [3.89, 0.99, -0.94], "O227": [-2.7, 2.84, -2.08], "Si6": [0.6, -4.45, -0.05], "O171": [2.08, -2.95, -2.74], "Si23": [3.4, -2.71, 2.01], "O168": [4.05, -2.25, -1.26]}}, "change of HSE06's formation energy in a cell of twice the area, eV": 0.0}], "charges_tried_and_not_held": {"r²SCAN": {"+2": "a hole lay in the stack's own filled states, wholly or in part", "+1": "a hole lay in the stack's own filled states, wholly or in part"}}, "run_times": ["r²SCAN relaxation in our DFT code, 6 runs (230 atoms): 39 to 277 s each on 16 vCPUs (AMD EPYC, Intel Xeon).", "search of the defect's forms with the learned potential PET-MAD, 2 runs (230 atoms): 260 to 305 s each on 16 vCPUs (Intel Xeon).", "r²SCAN single point with a search for lower states in our DFT code, 2 runs (230 atoms): 93 to 127 s each on 16 vCPUs (AMD EPYC, Intel Xeon).", "r²SCAN rough single points on the proposed forms in our DFT code, 2 runs (230 atoms): 14 to 70 s each on 16 vCPUs (AMD EPYC, Intel Xeon).", "relaxations with a learned potential, and not DFT, 2 runs (230 atoms): 6 to 10 s each on one shared H100.", "HSE06 relaxation in our DFT code (230 atoms): 251 s on 16 vCPUs (AMD EPYC).", "HSE06 single point with a search for lower states in our DFT code (230 atoms): 35 s on one H200.", "HSE06 relaxation in our DFT code, 2 runs (230 to 460 atoms): 12 to 27 s each on one H200.", "HSE06 single point with a search for lower states in our DFT code (230 atoms): 1,252 s on 16 vCPUs (Intel Xeon).", "HISS single point with a search for lower states in our DFT code (230 atoms): 753 s on 16 vCPUs (AMD EPYC).", "HISS single point with a search for lower states in our DFT code (230 atoms): 55 s on one H200.", "TASK single point with a search for lower states in our DFT code, 2 runs (230 atoms): 102 to 103 s each on 16 vCPUs (AMD EPYC).", "HSE06 relaxation in our DFT code (460 atoms): 491 s on 32 vCPUs (AMD EPYC)."]}